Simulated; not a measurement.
{"formula": "Ni4IrCu3", "space_group": "P2/c", "property": "magnetic ground state among collinear orders", "method": {"name": "r²SCAN", "program": "dft", "known_error": "On metals of V to Ni other than oxides and halides in our tests, it told rightly whether a magnet has a net moment or is an antiferromagnet in 82 of 96, made strong magnets' net moments 14% too large on average, and gave moments to 13 of 22 that have no magnetic order. Its competing phases and elements may have used any of our builds. Put on one zero, their energies agreed within 0.13 meV per atom in nine of ten, but about one magnetic run in fifty ended in another state."}, "notes": ["The moments are spins alone, and a site's is that within a sphere whose radius is about 0.4 of its atom's shortest bond.", "A label such as Ni1 counts that element's sites, in the structure's order.", "The values with spin–orbit coupling rest on a further run, with no atom moved and the spins started along c. All the others leave it out.", "Moments that are too large can reverse the polarisation's sign, as they do in iron.", "In our tests r²SCAN made most magnetic metals' net moments too large, a few by over half. A weak moment can be several times too large, and even a large one may not be real."], "caution": "Some of these results are doubtful; see the notes after them.", "values": {"magnetic_order": "ferromagnetic", "kind_of_order_is_decided_in_this_method": true, "net_moment_μB_per_formula_unit": 3.02, "magnetisation_T": 0.39, "site_moments_μB": {"Ni1": 0.62, "Ni2": 0.63, "Ni3": 0.72, "Ir": 0.45, "Cu1": 0.04, "Cu2": 0.04}, "spin_polarisation_at_fermi_level_percent": -55, "with_spin_orbit": {"sizes_of_spin_moments_μB": {"Ni": {"from": 0.6, "to": 0.71}, "Ir": 0.42}, "net_spin_moment_μB_per_formula_unit": 2.94}, "without_it_on_the_same_k_points": {"sizes_of_spin_moments_μB": {"Ni": 0.68, "Ir": 0.46}, "net_spin_moment_μB_per_formula_unit": 3.08}, "list_of_orders": [{"order": "parallel spins", "energy_meV_per_magnetic_atom": 0}, {"order": "spins opposed in none of the Ni3–Ni3 pairs at 2.49 Å, all of the Ir–Ni1 pairs at 2.56 Å and half of the Ni1–Ni2 pairs at 4.38 Å (0.2 μB on Ir)", "energy_meV_per_magnetic_atom": 18.0}, {"order": "spins opposed in all of the Ni3–Ni3 pairs at 2.49 Å, none of the Ir–Ni1 pairs at 2.56 Å and half of the Ni1–Ni2 pairs at 4.38 Å (0.5 μB on Ni and 0.3 μB on Ir)", "energy_meV_per_magnetic_atom": 35}]}, "structure": {"cell": {"a": 4.375, "b": 5.063, "c": 8.383, "beta": 100.18}, "sites": [["Ni", "2e", 0, 0.1303, 0.25], ["Ni", "2f", 0.5, 0.8803, 0.25], ["Ni", "4g", 0.2497, 0.118, 0.9969], ["Ir", "2e", 0, 0.6359, 0.25], ["Cu", "2f", 0.5, 0.3676, 0.25], ["Cu", "4g", 0.2542, 0.3728, 0.4996]], "relaxed_in": "r²SCAN", "starting_structure": "a calculated one from the Alexandria database"}, "ground_state": {"method": "r²SCAN", "program": "dft", "energy_above_hull_meV_per_atom": 69}, "notes_on_the_results": {"notes": ["By their coarse meshes of k-points, the list's energies can be several meV off.", "The polarisation is averaged over about 0.1 eV, and is negative since it favours the minority spin.", "This is the lowest state found from 34 collinear starts. The list's distances and energies, per Ni or Ir atom, are from rougher runs with fewer k-points, on the structure relaxed from parallel spins. With the two compared states relaxed and with the full k-points, the best other state lies 17.1 meV per Ni or Ir atom higher. The list leaves out further states, from +40 up."]}}